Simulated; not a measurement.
{"formula": "LiI", "space_group": "P6_3mc", "property": "infrared spectrum", "method": {"name": "r²SCAN+rVV10, from the harmonic vibrations at Γ and the Born charges, with the response to a field in r²SCAN", "program": "dft", "known_error": "In our tests of r²SCAN on 200 measured infrared and Raman lines of 41 crystals, half of the frequencies were within 1.6% and nine in ten within 7%, soft ones worst, but no intensity was compared with a measurement."}, "notes": ["By symmetry, the optical modes are 2E2, seen in Raman spectra alone; A1 + E1, seen in both Raman and infrared spectra; and 2B1, seen in neither.", "Only a few kinds of bond are examined in naming a mode's motion, so it may also stretch others.", "The lines are at their harmonic, transverse frequencies. Stability away from Γ wasn't calculated. Intensities are areas, averaged over directions and for a mole of the formula as it's written. A relative one has the largest as 100, and is null where symmetry forbids the line. Brackets give the direction of the field that is absorbed. Only the main shares of the kinetic energy are given.", "The values leave out spin–orbit coupling.", "The remaining notes are on the crystal's structure and ground state.", "The gap of a halide in r²SCAN+rVV10 is typically 25 to 35% too narrow, by our tests.", "With spin–orbit coupling a gap in r²SCAN+rVV10 is usually too narrow, so it needn't be nearer the real one than the gap without."], "values": {"infrared_active_lines": 2, "strongest_line_cm-1": 274, "its_intensity_km_per_mol": 311, "total_intensity_km_per_mol": 475, "highest_polar_longitudinal_frequency_cm-1": 339, "lines": [{"frequency_cm-1": 31, "symmetry": "E2", "relative_intensity": null, "raman_active": true, "kinetic_energy": "I 95%"}, {"frequency_cm-1": 84, "symmetry": "B1", "relative_intensity": null, "raman_active": false, "kinetic_energy": "I 100%"}, {"frequency_cm-1": 267, "symmetry": "A1 (∥ c)", "relative_intensity": 53, "raman_active": true, "kinetic_energy": "Li 95%", "motion": "stretches Li–I"}, {"frequency_cm-1": 270, "symmetry": "E2", "relative_intensity": null, "raman_active": true, "kinetic_energy": "Li 95%", "motion": "stretches Li–I"}, {"frequency_cm-1": 274, "symmetry": "E1 (⊥ c)", "relative_intensity": 100, "raman_active": true, "kinetic_energy": "Li 95%", "motion": "stretches Li–I"}, {"frequency_cm-1": 315, "symmetry": "B1", "relative_intensity": null, "raman_active": false, "kinetic_energy": "Li 100%", "motion": "stretches Li–I"}]}, "structure": {"cell": {"a": 4.503, "c": 7.311}, "sites": [["Li", "2b", "1/3", "2/3", 0], ["I", "2b", "1/3", "2/3", 0.377]], "relaxed_in": "r²SCAN+rVV10", "starting_structure": "a calculated one from the Materials Project"}, "ground_state": {"method": "r²SCAN+rVV10", "program": "dft", "energy_above_hull_meV_per_atom": 0, "magnetic_order": "none"}, "notes_on_the_results": {"notes": ["The Born charges, as means over directions and each element's atoms, are 1.03 for Li and −1.03 for I."]}, "run_times": {"this_property": ["r²SCAN+rVV10 finite-difference Γ-point phonons with their ground state (4 atoms, 100 k-points): 15 s on 4 vCPUs (AMD EPYC 9R45).", "r²SCAN DFPT permittivity and Born charges with their ground state (4 atoms, 100 k-points, further k-points of its own for the field's response): 14 s on 4 vCPUs (Intel Xeon Platinum 8488C).", "Together these used 1.9 vCPU-minutes."]}}